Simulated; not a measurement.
{"formula": "V3Sn", "space_group": "Pm-3n", "property": "relaxed structure and ground state", "method": {"name": "HSEsol", "program": "dft", "in_general": "The crystal is relaxed with density functional theory in a plane-wave PAW code, using HSEsol, a hybrid of PBEsol with a quarter of exact exchange at short range, with spin. DFT starts from a learned potential's guess (PET-MAD or PET-OMat) where that lies near the starting structure, and from the starting structure too where the guess goes far. A few collinear magnetic orders are tried wherever a moment survives, and the relaxation keeps the starting symmetry unless such an order lowers it. All this is at 0 K, for perfectly ordered crystals, without zero-point energy, spin–orbit coupling, a Hubbard U or long-range dispersion forces. Here r²SCAN relaxes each crystal first and searches its magnetic orders. HSEsol then relaxes it again on a coarser k-mesh, and its energy is corrected to the usual mesh by the change that r²SCAN shows between the two. In HSE06, where we tested it, that leaves an error of about 2 meV per atom in an insulator, and up to 20 in a metal. Where both functionals give a crystal no moments and a gap of over 0.15 eV, and r²SCAN shows that the coarser mesh displaces its structure, that is corrected in the same way.", "caveats": ["HSEsol keeps HSE06's screening length, which HSE06's authors chose partly by its agreement with 13 solids' measured band gaps, and this crystal may have been among them."]}, "caution": "Some of these results are doubtful; see the notes after them.", "values": {"volume_Å3_per_atom": 15.84, "density_g_per_cm3": 7.11, "formation_energy_eV_per_atom": -0.388, "band_gap_eV": 0.13, "least_direct_gap_eV": 0.41, "magnetic_order": "antiferromagnetic", "net_spin_moment_μB_per_formula_unit": 0.0, "largest_atomic_spin_moment_μB": 1.88}, "structure": {"cell": {"a": 5.023}, "sites": [["V", "6c", 0.25, 0, 0.5], ["Sn", "2a", 0, 0, 0]], "relaxed_in": "HSEsol", "starting_structure": "a measured one from the Crystallography Open Database", "before_relaxation": {"space_group": "Pm-3n", "cell": {"a": 4.97}, "sites": [["V", "6c", 0.25, 0, 0.5], ["Sn", "2a", 0, 0, 0]]}}, "measured": ["Measured at an unlisted temperature: a = 4.970 Å (Kanematsu, Transactions of the Japan Institute of Metals, 1986; COD 1540204). The relaxed volume is 3.2% larger."], "notes_on_the_results": {"notes": ["Relaxed V₃Sn: space group Pm-3n, 8 atoms in the primitive cell, 15.84 Å³ per atom, 7.11 g/cm³", "Neighbours: V has 10 V (2 at 2.51 and 8 at 3.08 Å) and 4 Sn at 2.81 Å. Sn has 12 V at 2.81 Å [icosahedron].", "Formation energy: −0.388 eV per atom, from bcc V (space group Im-3m, ferromagnetic in the lowest state that our search found in HSEsol, unlike the real metal) and grey Sn (space group Fd-3m).", "Magnetism: antiferromagnetic, with no net moment. Spins are opposed in all of the V–V pairs at 2.51 Å and in half at 3.08 Å. The spins form alternating (111) layers, 1.5 Å apart. The moments within atomic spheres, whose radii are about 0.4 of each atom's shortest bond and so grow with it, are V ±1.88 μB. This order is the lowest that a search in r²SCAN found from 18 collinear starts. HSEsol didn't give both parallel and opposed spins in states that can be compared, so no energy between orders is given. In r²SCAN itself, the best order with opposed spins lies 56 meV per V below parallel spins.", "This order shifts atoms by up to 0.03 Å, which is averaged out in the structure above.", "HSEsol began from r²SCAN's result, and ran on a coarser k-mesh. r²SCAN makes this crystal a metal, unlike HSEsol, so it can't correct the energy for that mesh, which may leave it off by a few meV per atom.", "r²SCAN had relaxed the crystal to 15.87 Å³ per atom.", "Band gap (HSEsol): 0.13 eV, indirect, from a point near k = (0.21, 0.21, 0.2) to a point near k = (0.49, 0.43, 0.42). The least direct gap is 0.41 eV, at a point near k = (0.22, 0.22, 0.22). Here k is in the reciprocal axes of the conventional cell. On this structure r²SCAN has no gap."]}, "run_times": {"this_calculation": ["r²SCAN single point, 19 runs: from 5 s (8 atoms, 256 k-points, light settings) to 56 s (8 atoms, 686 k-points, spin-polarised) on 4 vCPUs (AMD EPYC), summing to 5.9 min.", "r²SCAN single point, 5 runs (16 atoms, 128 k-points, spin-polarised, light settings): 6 to 15 s each on 16 vCPUs, summing to 41 s.", "r²SCAN relaxation, 4 runs (8 atoms, spin-polarised): from 9 s (500 k-points, 4 steps) to 25 s (256 k-points, 7 steps) on 16 vCPUs, summing to 55 s.", "HSEsol single point, 4 runs (8 atoms): from 16 s (5×5×5 k-mesh) to 7.5 min (5×5×5 k-mesh, spin-polarised) on 16 vCPUs (AMD EPYC), summing to 10 min.", "HSEsol relaxation (8 atoms, 5×5×5 k-mesh, spin-polarised, 4 steps): 6.1 min on 16 vCPUs (AMD EPYC).", "r²SCAN single point with band energies, 4 runs (8 atoms, 686 k-points, spin-polarised): from 10 s (bands at 35 k-points) to 31 s (bands at 666 k-points) on 16 vCPUs (AMD EPYC), summing to 82 s.", "HSEsol single point with band energies, 3 runs (8 atoms, 108 k-points, spin-polarised): from 4.3 min (bands at 9 k-points) to 5.0 min (bands at 11 k-points) on 16 vCPUs (AMD EPYC), summing to 14 min.", "Together these used 9.4 vCPU-hours."]}}